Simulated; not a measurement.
{"formula": "YWN3", "space_group": "Ama2", "property": "Pockels effect", "method": {"name": "r²SCAN perturbation theory for χ⁽²⁾, the Raman tensors, the Born charges and the vibrations at Γ, in a clamped cell at 0 K and at low optical frequency", "program": "The DFT code, with our own scripts for combining those by Veithen, Gonze and Ghosez's formula", "known_error": "In our tests on ten bulk crystals with gaps over 1.5 eV in r²SCAN, a main entry was typically 16% from the measured one and 0.6 to 1.3 times it, but three or four times off against films of AlN and GaN, and other entries were rougher."}, "notes": ["r is in Voigt's notation, with x, y and z along a, b and c. Symmetry gives the entries that aren't listed, and all change sign in the inverted crystal.", "Each largest value is over all polarisations of the light and directions of the field. The field's sense, which isn't given, is the one that makes r positive, and its parts' signs follow that.", "A field E changes the refractive index n by −n³rE/2.", "The values leave out spin–orbit coupling.", "The remaining notes are on the crystal's structure and ground state.", "The gap in r²SCAN is typically 20 to 30% too narrow, by our tests."], "caution": "The crystal's structure or ground state is in some doubt; see the notes after the results.", "structure": {"cell": {"a": 3.746, "b": 14.556, "c": 5.427}, "sites": [["Y", "4b", 0.25, 0.1704, 0], ["W", "4b", 0.25, 0.4117, 0.0486], ["N", "4b", 0.25, 0.0553, 0.6384], ["N", "4b", 0.25, 0.3033, 0.2284], ["N", "4b", 0.25, 0.3827, 0.7273]], "relaxed_in": "r²SCAN", "starting_structure": "a calculated one from the Materials Project"}, "values": {"largest_r_pm_per_V": 3.14, "largest_n3r_pm_per_V": 51.3, "largest_n3r_over_the_permittivity_along_the_field_pm_per_V": 2.7, "of_the_largest_r": {"light_polarised": "along b", "field": "along c", "electrons_part_pm_per_V": 1.43, "ions_part_pm_per_V": 1.72, "clamped_permittivity_along_the_field": 19.0, "vibrations_that_give_most": [{"frequency_cm-1": 489, "part_pm_per_V": 0.78, "kinetic_energy": "93% on N"}, {"frequency_cm-1": 748, "part_pm_per_V": -0.64, "kinetic_energy": "92% on N"}, {"frequency_cm-1": 179, "part_pm_per_V": 0.54, "kinetic_energy": "71% on W, 17% on Y and 12% on N"}]}, "r_pm_per_V": {"r23": -3.14, "r42": -0.92, "r33": 0.57, "r51": -0.48, "r13": -0.04}, "electrons_parts_pm_per_V": {"r23": -1.43, "r42": -1.43, "r33": 0.0, "r51": -0.63, "r13": -0.55}, "ions_parts_pm_per_V": {"r23": -1.72, "r42": 0.51, "r33": 0.58, "r51": 0.16, "r13": 0.51}, "refractive_indices_for_light_polarised": {"along a": 2.719, "along b": 2.537, "along c": 2.53}}, "ground_state": {"method": "r²SCAN", "program": "dft", "energy_above_hull_meV_per_atom": 35, "magnetic_order": "none"}, "notes_on_the_results": {"notes": ["The electrons' response keeps r²SCAN's own gap, which is about 1.8 eV on its k-mesh, though a mesh can miss the band edges. The cell is clamped, as above its acoustic resonances, so the part that a piezoelectric strain adds is left out.", "The product n³r is largest for about the same light and field as r.", "The ratio of n³r to the clamped permittivity along the field is largest for about the same light and field as r.", "The remaining notes are on the crystal's structure and ground state.", "The crystal lies 35 meV per atom above another structure of this formula, one from our own calculations in space group Pnma."]}, "run_times": {"this_property": ["r²SCAN DFPT Raman tensors and χ⁽²⁾ with their ground state (10 atoms, 150 k-points, further k-points of its own for the field's response): 1.9 min on 16 vCPUs (Intel Xeon).", "r²SCAN DFPT Γ-point phonons, permittivity and Born charges with their ground state (10 atoms, 96 k-points, further k-points of its own for the field's response): 54 s on 16 vCPUs (Intel Xeon).", "Together these used 45 vCPU-minutes."]}}